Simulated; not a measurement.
{"formula": "ZnS", "space_group": "P3m1", "property": "effective masses", "method": {"name": "r²SCAN without spin–orbit coupling or phonons, as the bare bands' conductivity masses, averaged over each edge's carriers at 300 K", "program": "The DFT code and BoltzTraP2 26.3.1", "known_error": "In our tests against HSE06 with spin–orbit coupling, r²SCAN's mean masses were 8% off for the electrons of 12 semiconductors and 13% off for the holes of nine, which were mostly too light."}, "notes": ["A carrier's mass is the harmonic mean over directions.", "The distance to the next band is the least at one k-point, among the states within 0.1 eV of the edge.", "Spin–orbit coupling splits a degenerate valence top, and can make the holes' density-of-states mass lighter.", "The remaining notes are on the crystal's structure and ground state.", "The gap in r²SCAN is typically 20 to 30% too narrow, by our tests."], "structure": {"cell": {"a": 3.81, "c": 24.913}, "sites": [["Zn", "1a", 0, 0, 0], ["Zn", "1a", 0, 0, 0.2504], ["Zn", "1a", 0, 0, 0.6253], ["Zn", "1b", "1/3", "2/3", 0.1251], ["Zn", "1b", "1/3", "2/3", 0.3755], ["Zn", "1b", "1/3", "2/3", 0.7502], ["Zn", "1c", "2/3", "1/3", 0.5004], ["Zn", "1c", "2/3", "1/3", 0.8751], ["S", "1a", 0, 0, 0.0937], ["S", "1a", 0, 0, 0.3442], ["S", "1a", 0, 0, 0.7189], ["S", "1b", "1/3", "2/3", 0.2189], ["S", "1b", "1/3", "2/3", 0.4691], ["S", "1b", "1/3", "2/3", 0.8439], ["S", "1c", "2/3", "1/3", 0.594], ["S", "1c", "2/3", "1/3", 0.9688]], "relaxed_in": "r²SCAN", "starting_structure": "a calculated one from the Materials Project"}, "values": {"electron_mass_mₑ": 0.21, "electron_masses_by_direction_mₑ": {"in the ab plane": 0.21, "along c": 0.2}, "electron_density_of_states_mass_mₑ": 0.2, "effective_density_of_conduction_states_at_300_K_per_cm3": 2.2e+18, "conduction_bottom_at": "Γ", "distance_to_the_next_conduction_band_eV": 0.46, "hole_mass_mₑ": 1.0, "hole_masses_by_direction_mₑ": {"in the ab plane": 0.88, "along c": 1.5}, "hole_density_of_states_mass_mₑ": 1.9, "effective_density_of_valence_states_at_300_K_per_cm3": 6.7e+19, "valence_top_at": "Γ", "distance_to_the_next_valence_band_eV": 0.0}, "measured": ["Measured on ZnS (hexagonal (C6v)): electron mass 0.28 m_e (single crystal).", "Measured on ZnS (wurtzite, P63mc): electron mass 0.28 m_e (in the basal plane).", "Measured on ZnS (wurtzite, P63mc): electron mass 0.28 m_e (along c).", "Measured on ZnS (phase not stated): electron mass 0.28 m_e (300 K).", "Measured on ZnS (wurtzite, P63mc): electron mass 0.27 m_e (in the basal plane).", "Measured on ZnS (F-43m): electron mass 0.2 m_e (infrared cyclotron resonance in pulsed fields).", "Measured on ZnS (phase not stated): hole mass 0.57 m_e (average weighted mass).", "Measured on ZnS (P63mc): hole mass 0.49 m_e (in the basal plane, top).", "Measured on ZnS (phase not stated): hole mass 1.4 m_e (along c).", "Measured on ZnS (phase not stated): hole mass 0.59 m_e.", "Measured on ZnS (phase not stated): hole mass 0.49 m_e (in the basal plane).", "Measured on ZnS (wurtzite, P63mc): hole mass 1.4 m_e (along c).", "Measured on ZnS (phase not stated): hole mass 0.58 m_e (300 K, zincblende and wurtzite not distinguished).", "Measured on ZnS (α, P63mc): hole mass 0.5 m_e (in the basal plane).", "Measured on ZnS (P63mc): hole mass 1.4 m_e (along c, top)."], "ground_state": {"method": "r²SCAN", "program": "dft", "energy_above_hull_meV_per_atom": 0, "magnetic_order": "none"}, "notes_on_the_results": {"notes": ["Two bands meet at the valence top."]}, "run_times": {"this_property": ["r²SCAN single point with band energies, 2 runs (16 atoms, 36 k-points): 6 s (bands at 1 k-point) and 26 s (bands at 27 k-points) on 4 vCPUs.", "r²SCAN single point with band energies, 5 runs (16 atoms, 36 k-points): from 9 s (bands at 63 k-points) to 74 s (bands at 320 k-points) on 16 vCPUs, summing to 3.0 min.", "BoltzTraP2, band interpolation and Boltzmann transport (16 atoms, 13 bands, 337 irreducible k-points): 19 s on 4 vCPUs (AMD EPYC).", "Together these used 52 vCPU-minutes."]}}